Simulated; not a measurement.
{"formula": "PbZr3O7", "space_group": "P2_1/m", "property": "spin–orbit splittings at the band edges", "method": {"name": "r²SCAN with spin–orbit coupling", "program": "dft", "known_error": "In our tests on 11 semiconductors with no atom heavier than tellurium, r²SCAN's split-off energies were typically 5% under the measured ones (in Carrier and Wei, arXiv:cond-mat/0403409), while its gaps are usually too narrow, and its spin splittings have had only one test against measurement (Sakano et al., arXiv:1205.3005)."}, "notes": ["The bands, and so the gap, were made self-consistent with spin–orbit coupling, with no atom moved.", "The crystal has an inversion, which with time reversal keeps every level twofold, so no band's spins are split.", "Coordinates of k are in the reciprocal axes of the conventional cell.", "The remaining notes are on the crystal's structure and ground state.", "The gap in r²SCAN is typically 20 to 30% too narrow, by our tests.", "With spin–orbit coupling a gap in r²SCAN is usually too narrow, so it needn't be nearer the real one than the gap without."], "structure": {"cell": {"a": 7.059, "b": 4.005, "c": 11.647, "beta": 97.64}, "sites": [["Pb", "2e", 0.0164, 0.25, 0.3705], ["Zr", "2e", 0.3125, 0.25, 0.9318], ["Zr", "2e", 0.4498, 0.25, 0.6061], ["Zr", "2e", 0.7623, 0.25, 0.8429], ["O", "2e", 0.0509, 0.25, 0.8592], ["O", "2e", 0.1561, 0.25, 0.5575], ["O", "2e", 0.2455, 0.25, 0.1087], ["O", "2e", 0.4475, 0.25, 0.7863], ["O", "2e", 0.5294, 0.25, 0.4312], ["O", "2e", 0.6391, 0.25, 0.0162], ["O", "2e", 0.7484, 0.25, 0.6712]], "relaxed_in": "r²SCAN", "starting_structure": "a guess, made by putting other elements into another crystal's structure, and relaxing or resizing it with learned potentials"}, "values": {"r²SCAN_gap_without_the_coupling_eV": 3.54, "r²SCAN_gap_with_the_coupling_eV": 3.24, "valence_top_at": "near k = (0.49, 0.45, −0.06)", "conduction_bottom_at": "zone-boundary point k = (0.5, 0, 0)", "valence_spin_splitting_meV": 0, "valence_spin_splitting_coefficient_α_eV_Å": 0, "conduction_spin_splitting_meV": 0, "conduction_spin_splitting_coefficient_α_eV_Å": 0}, "ground_state": {"method": "r²SCAN", "program": "dft", "energy_above_hull_meV_per_atom": 58, "magnetic_order": "none"}, "notes_on_the_results": {"notes": ["Without the coupling, the conduction edge at the zone-boundary point k = (0.5, 0, 0) has three levels within 499 meV. With it, the second pair of levels there lies 423 meV higher than the first, and the third 807 meV higher. The closest fit to one threefold level has a split-off energy of 481 meV, with the reverse of the coupling's sign in p orbitals. That doesn't count as a value, since levels so far apart may be unrelated, and fit by chance.", "Without the coupling, the valence edge isn't a threefold level that lies clear of the other bands, so it gets no split-off energy."]}, "run_times": {"this_property": ["r²SCAN+SOC single point with band energies (22 atoms, 30 k-points, with a search for the band edges over many further k-points): 23 s on 16 vCPUs (AMD EPYC)."]}}